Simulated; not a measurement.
{"formula": "ScIr4ZnGa2", "space_group": "P4/mmm", "property": "Bader charges", "method": {"name": "r²SCAN, with Bader's analysis of the density", "program": "our DFT code", "known_error": "In our tests on over 100 crystals, our DFT code's and VASP's mean charges of an element differed by 0.01 e in the median, and by about 0.3 e at most, in perchlorates, where our DFT code's match a calculation with all the electrons."}, "notes": ["Sites are numbered by element in the order of the structure's list, and are given only where an element's atoms differ by 0.05 e or more.", "A Bader charge is not an oxidation state: in a salt it's usually smaller, and in an alloy it also counts how the atoms share the space.", "Our own script averages the atoms' charges, and gives any maximum of the density on a bond between two like atoms of a non-metal or metalloid to those atoms.", "Electrons between the atoms, as in an electride, count as an atom's unless the density has a maximum there.", "The values leave out spin–orbit coupling."], "structure": {"cell": {"a": 4.313, "c": 6.144}, "sites": [["Sc", "1a", 0, 0, 0], ["Ir", "4i", 0, 0.5, 0.26], ["Zn", "1d", 0.5, 0.5, 0.5], ["Ga", "1b", 0, 0, 0.5], ["Ga", "1c", 0.5, 0.5, 0]], "relaxed_in": "r²SCAN", "starting_structure": "a calculated one from the Open Quantum Materials Database"}, "values": {"mean_charges_e": {"Sc": 1.61, "Ir": -0.94, "Zn": 0.62, "Ga": 0.77}, "charges_of_unlike_sites_e": {"Ga1": 0.82, "Ga2": 0.72}, "mean_basin_volumes_Å3": {"Sc": 8.7, "Ir": 18.8, "Zn": 9.6, "Ga": 10.4}}, "ground_state": {"method": "r²SCAN", "program": "our DFT code", "energy_above_hull_meV_per_atom": 0, "magnetic_order": "none"}, "run_times": {"this_property": ["Our DFT code, r²SCAN single point with Bader charges (8 atoms, 768 k-points): 23 s on 4 vCPUs (AMD EPYC)."]}}